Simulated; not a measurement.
{"material": "amorphous Mg₇₀Zn₃₀", "nominal_atomic_percent": {"Mg": 70.0, "Zn": 30.0}, "how_its_cells_were_made": "The learned potential PET-MAD-S 1.6 cooled 6 melts of about 100 atoms (starting temperature 1100 to 1200 K) at 13 to 14 K/ps, with its pressure corrected to DFT's, to 45% of their starting temperature, and then to 300 K in a few ps. VASP, in r²SCAN at one k-point, without spin, then relaxed each glass's atoms and volume at 0 K. So fast a quench leaves more disorder than a real glass has, and the composition may really crystallise or unmix.", "cell": "Number 3 of 6. One cell's values scatter about the glass's.", "atoms_in_the_cell": {"Mg": 70, "Zn": 30}, "structure": {"method": "A learned potential's quench, relaxed in r²SCAN by VASP.", "cubic_cell_side_angstrom": 12.555, "positions_angstrom": {"Mg": [[11.43, 6.86, 2.4], [2.91, 1.18, 8.49], [4.41, 0.5, 1.49], [1.53, 5.54, 10.59], [10.24, 2.07, 5.12], [4.02, 10.17, 2.31], [11.9, 12.46, 0.04], [5.26, 7.67, 5.74], [4.24, 9.53, 7.92], [3.7, 3.39, 3.1], [3.46, 10.2, 5.08], [8.44, 1.62, 9.85], [9.44, 10.75, 11.98], [2.82, 8.26, 0.06], [11.55, 12.04, 6.1], [2.82, 10.7, 10.18], [9.7, 7.5, 12.31], [6.83, 9.76, 11.05], [4.18, 3.2, 12.51], [3.86, 2.07, 5.76], [1.09, 2.7, 11.05], [12.35, 1.66, 7.95], [9.5, 8.83, 9.67], [4.52, 5.91, 11.38], [2.06, 4.11, 7.52], [8.78, 8.97, 2.03], [7.03, 8.16, 8.16], [1.48, 1.75, 1.58], [6.9, 11.15, 1.54], [8.36, 7.83, 4.85], [2.26, 7.6, 6.31], [11.98, 8.93, 7.87], [5.99, 7.9, 0.87], [1.92, 11.2, 0.53], [9.41, 5.03, 4.66], [7.79, 11.39, 8.76], [6.81, 4.46, 9.63], [8.41, 0.83, 3.15], [3.85, 7.17, 3.22], [12.45, 9.76, 10.85], [9.09, 1.08, 0.25], [11.54, 5.09, 12.38], [1.88, 5.41, 1.2], [7.36, 5.27, 0.13], [9.31, 3.64, 1.87], [1.27, 8.59, 3.23], [6.9, 5.4, 6.66], [6.46, 10.42, 6.13], [11.46, 4.29, 9.35], [9.06, 3.54, 7.55], [3.33, 0.71, 11.32], [6.42, 0.11, 11.59], [4.38, 6.31, 8.41], [9.4, 9.98, 6.72], [6.98, 2.88, 4.95], [5.69, 0.0, 4.2], [11.87, 4.31, 6.26], [0.55, 11.73, 3.27], [10.94, 9.73, 4.07], [11.88, 7.22, 5.36], [10.85, 11.73, 9.27], [6.47, 1.26, 7.46], [0.87, 2.03, 4.78], [1.95, 8.09, 9.34], [11.84, 9.64, 1.18], [1.68, 5.27, 4.42], [6.41, 2.68, 1.93], [12.05, 3.91, 2.93], [9.9, 6.54, 7.54], [6.46, 5.62, 3.5]], "Zn": [[4.74, 5.39, 1.42], [8.79, 6.31, 2.23], [4.55, 10.67, 12.29], [1.89, 12.4, 6.08], [0.31, 6.29, 7.91], [6.97, 7.11, 10.67], [3.48, 3.74, 9.89], [11.14, 1.68, 10.56], [6.98, 2.72, 11.84], [6.22, 9.1, 3.51], [2.97, 0.37, 3.75], [0.79, 0.1, 10.17], [11.61, 7.05, 10.1], [0.76, 9.96, 5.66], [5.14, 11.95, 9.27], [11.18, 1.21, 2.62], [8.25, 10.68, 4.03], [4.59, 8.41, 10.46], [8.27, 12.54, 5.72], [4.37, 12.07, 6.81], [4.31, 4.96, 5.5], [11.51, 2.56, 0.47], [0.27, 7.42, 12.41], [9.99, 11.5, 2.05], [9.21, 5.82, 10.15], [4.9, 3.61, 7.72], [9.59, 0.81, 7.58], [9.45, 3.57, 11.48], [5.4, 2.06, 9.92], [0.99, 11.15, 8.12]]}}, "density": {"method": "The volume that VASP's r²SCAN gave after the learned potential's quench.", "known_error": "Against 31 measured amorphous metals it was 3% high on average, and its root-mean-square error in a change was 9%.", "g_per_cm3": 3.07}, "resistivity": {"method": "Calculated by the Kubo–Greenwood formula, in r²SCAN without spin, by our plane-wave PAW DFT code, at 500 eV on a shifted 3×3×3 mesh. The formula's delta function is broadened to a half-width of 0.1 eV at 1/e of its height. The conductivity is averaged over the axes. The structure is VASP's relaxed one, with no thermal motion, so the temperature enters only by the Fermi function. Spin–orbit coupling, localisation beyond the cell, and a real sample's impurities, voids and surfaces are left out.", "known_error": "It narrowly missed our bar on 93 measured amorphous metals with under 40% of Mn, Fe and Co. It was about 10% low on average, and the root-mean-square error of the logarithm was 26% (32% among films), against 53% for one constant. By a split made afterwards, the 71 that are based on transition metals give 21% against 28%, with 83% of clearly different pairs in the right order, where our bar is 85%. All ten that measure over 300 µΩ cm came out at 0.4 to 0.7 of that. Only one of the 93 held nitrogen, and none was a boride or phosphide of an early transition metal.", "cautions": ["Some of these results are doubtful; see the notes after them."], "at_300_k_microohm_cm": 45.4, "at_other_broadenings_microohm_cm": {"0.05 eV": 56.4, "0.2 eV": 45.1, "0.4 eV": 51.4}, "notes_on_the_results": {"cautions": ["In this cell, the program found no broadening at which the conductivity is level at 300 K.", "Halving or doubling the broadening changes it by over a fifth, so it isn't converged.", "Among the 16 checked alloys that were calculated at under 100 µΩ cm, one constant did nearly as well as this method (27% against 24%), and so good a conductor can need a larger cell."]}}, "density_of_states": {"method": "Our sums over the same levels, in r²SCAN without spin, by our plane-wave PAW DFT code, each broadened by exp(−x²/s²) with s = 0.15 eV, and counting both spins.", "known_error": "It wasn't checked against measurements. A measured Sommerfeld coefficient is larger than the bare one, by the electrons' coupling to vibrations and spins.", "at_the_fermi_level_per_ev_and_atom": 0.36}, "run_times": ["r²SCAN ground state and Kubo–Greenwood sums in our DFT code (100 atoms): 207 s on 16 vCPUs (AMD EPYC)."]}